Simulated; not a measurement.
{"fragment": "WO2Cl2", "formula": "WO2Cl2", "covered_by": "H*, 9 in the cell, or 7.2 a nm²", "face": "tetragonal WSi₂(112)", "about": "Part of a network of reactions for the thermal atomic layer deposition of WSi2 on itself. The slab was cut from the crystal at rev-vdW-DF2's lattice (a = 3.226, c = 7.858 Å), and is 8.4 Å thick, with its lowest 57% of atoms held and Si outermost. In rev-vdW-DF2 it had the lowest surface energy of 19 endings of 9 low-index faces that aren't polar, each in its smallest cell, at chemical potentials midway between those of the film's equilibria with its two neighbouring solids. In rev-vdW-DF2's tests of this slab with Cl, CO and an adatom, a finer k-mesh than the energies' moved an energy of adsorption by up to 0.005 eV (0.3%), a wider cell (where the site was the same) by 0.04 eV (2.4%), and more held layers by 0.09 eV (5.5%), where the percentages are of those energies' mean size. Its outer atoms shift off their symmetric places, in patterns that lie within 0.02 eV a cell of one another. The film is taken to be this form of the crystal, though it may grow in another, or be amorphous.", "method": "Plane-wave PAW DFT in our DFT code. rev-vdW-DF2 made the structures and vibrations, from starts that learned potentials proposed, and r²SCAN+rVV10, optB88-vdW and RPBE are single points on those structures. optB88-vdW is close kin to rev-vdW-DF2, so their agreement shows little. RPBE has no dispersion, so it binds large fragments too weakly, to the slab and to each other. A star marks what is adsorbed. Energies are electronic, with no zero-point energy unless they say so. PET-MAD ran with D3 dispersion. The slab is W24Si60, with its lowest 48 atoms held, in a cell of 1.24 nm² by 27.5 Å, with a dipole correction. Its k-mesh is 2×2 shifted for structures and 3×3 for energies, which are extrapolated from a Gaussian smearing of 0.2 eV. Each energy had a search for lower electronic states. rev-vdW-DF2's also tested for a magnet, and the other methods have spin only where it found one. In a bond or a structure the slab's atoms are marked (s) and the layer's (l), and z is from the slab's highest atom under the layer alone. Atoms count as bonded within 1.22 times the sum of their covalent radii plus 0.1 Å, and hollows of different stacking aren't told apart. Wavenumbers are with the slab held still, so by the reduced mass the stretch of a bond to one of its atoms is too low, by up to about half where that atom is much the lighter. The layer is held still too, so the stretch of a heavy atom's bond to one of its light atoms can be several times too low. The layer's copies are spectators, and whatever the equation names is added to them. Every structure has that same count, which stay whole on the slab but are arranged anew, and its energy is taken against the layer alone, as its own search arranged it, which needn't be the lowest way. What is added can squeeze the spectators into the rest of a small cell, which can cost more than on a wide face at this coverage. Only a metal atom that is added, bare or in a complex, may bond to spectators, and not if one of its ligands is their like. Any other bond to one counts as another species, and so as another step. Whether such a layer would form, or last at a process's temperature, isn't tested here.", "the_layer_alone_in_rev-vdW-DF2": {"copies_by_their_bonds": {"H to 1 Si": 6, "H to 1 W": 3}}, "known_errors": ["Against 9 binding energies of H, O and small molecules on Ru, Rh and Ir, derived from measurements, the mean absolute error was 0.33 eV (29% of the mean size) in rev-vdW-DF2, 0.49 (43%) in r²SCAN+rVV10, 0.33 (29%) in optB88-vdW and 0.29 (25%) in RPBE. In rev-vdW-DF2, all of them were too strong. RPBE's error is mostly that of NH₃ and two alkanes, which it binds too weakly or not at all. In rev-vdW-DF2, 7 differences between them of over 0.2 eV (0.61 on average) were 25% off, and 100% had the right sign. So rev-vdW-DF2 missed our pass mark (0.2 eV and 25%, with differences under 50% off and 85% right in sign). Trends between faces are barely tested. No measured case had a halogen, a precursor or a large ligand, or was on Mo or a compound.", "In all 26 whole reactions that were checked against tabulated enthalpies (of metal halides, carbonyls and RuO₄), all four methods put the way from the gaseous precursor to the film too far uphill, by a mean 1.6 to 1.9 eV a molecule (47% to 57% of the mean size). Their spread doesn't show this error, and how it's shared among the steps is unknown.", "That check is of clean faces. Among spectators only two values were checked, water's binding among O on Ru and CO's barrier to burning among O on Rh (with 0.44 of a layer, against the measured 0.5), and the mean absolute error was 0.18 eV (20% of the mean size) in rev-vdW-DF2, 0.33 (37%) in r²SCAN+rVV10, 0.18 (21%) in optB88-vdW and 0.27 (30%) in RPBE. These are too few for a pass.", "A lower arrangement may exist. A fragment that is no step's reactant has seldom had such a start.", "Of 161 random states and tops on covered faces, a search twice as long from another seed found one lower by over 0.1 eV for 29 (18%), by 1.12 eV at most, and only a higher one for 25. It found one for 1 of the 2 that had none.", "In 14 random cases with no spin in the narrower cells, VASP's r²SCAN+rVV10 gave the saddles' heights over their two ends within 0.008 eV of this program's on average (1.0% of their mean size), and 0.04 eV at worst."], "search": "The learned potential PET-MAD relaxed 56 starts, and then 32 changes to the lowest. The starts brought the free molecule down onto the layer or into a hole in it, or took its poses from the clean face, so a lower form may lie behind a barrier. Some were set aside, as it broke up (3 starts). Another learned potential relaxed the lowest again. DFT relaxed 3 of the proposed structures.", "reaction": "WO2Cl2(g) → WO2Cl2*", "its_energy_eV": {"covered": {"rev-vdW-DF2": -2.7, "r²SCAN+rVV10": -3.13, "optB88-vdW": -2.63, "RPBE": -1.01, "range": "2.12 eV, 90% of their mean size (0.50 eV without RPBE)", "signs": "agree"}, "clean": {"rev-vdW-DF2": -2.94, "r²SCAN+rVV10": -3.32, "optB88-vdW": -2.98, "RPBE": -1.45}}, "rise_from_the_clean_face_eV": {"rev-vdW-DF2": 0.24, "r²SCAN+rVV10": 0.19, "optB88-vdW": 0.35, "RPBE": 0.44, "range": "0.25 eV, 82% of their mean size (0.16 eV without RPBE)", "signs": "agree"}, "entrance": "PET-MAD pressed the molecule through the layer onto the slab and lifted it off in several ways, and DFT relaxed only the highest point of the lowest one or two, with the height of its centre held and springs that keep its bonds from stretching far, which can raise it. A point whose layer then moved by over 0.8 Å is passed over, so the easiest way in may be lower. It lay 1.8 Å from the slab, and at -0.21 eV against the free molecule in rev-vdW-DF2. So no clear barrier over the gas was seen, but the potential may hide one further in. In rev-vdW-DF2 it takes 0.9 eV/Å to hold it there, so it's on a steep slope, and the top lies elsewhere. The layer moved by up to 0.6 Å in that relaxation, so a point further in may lie higher.", "in_rev-vdW-DF2": {"bonded": "W to 3 Si and 1 W; O to 1 Si (×2)", "bonded_on_the_clean_face": "W to 3 Si and 1 W; O to 1 Si (×2)", "bonds_to_the_slab_Å": {"W1–W(s)": [2.54], "W1–Si(s)": [2.7, 2.8, 3.16], "O4–Si(s)": [1.67], "O5–Si(s)": [1.68]}, "own_bonds_Å": {"W1–Cl2": 2.35, "W1–Cl3": 2.3, "W1–O4": 1.96, "W1–O5": 1.95}, "bader_charge_e": -1.87, "bader_charges_e": {"W1": 1.77, "Cl2": -0.5, "Cl3": -0.48, "O4": -1.33, "O5": -1.33}, "work_function_eV": {"the_layer_alone": 4.82, "with_it": 5.03}, "to_the_nearest_spectators_Å": ["O5–H(l) 2.57", "Cl3–H(l) 2.92", "O4–H(l) 3.05"], "structure_Å": "W1 0.00 0.00 1.31; Cl2 1.53 -1.58 2.14; Cl3 -1.50 1.46 2.27; O4 -1.27 -1.46 1.57; O5 1.49 1.23 1.55; W(s) 0.05 -0.04 -1.23; Si(s) -0.81 2.35 -0.65; Si(s) 2.07 1.33 -0.03; Si(s) -1.35 -1.91 -0.04; H(l) 3.17 2.86 0.48; H(l) -3.27 2.87 0.43; H(l) -3.29 -3.47 0.47"}, "doubts": ["Some of these results are doubtful; see the notes after them."], "notes_on_the_results": {"doubts": ["On PET-MAD 13 of 112 starts of WO2Cl2* on the clean face broke up, so it may split as it lands. Its state is only the lowest that stayed whole."]}, "run_times": ["a search for a fragment's layers with the learned potential PET-MAD (113 atoms): 2,451 s on 16 vCPUs (AMD EPYC).", "anneals by molecular dynamics, and relaxations with a learned potential, and not DFT (93 atoms): 118 s on one shared H100.", "relaxations with a learned potential, and not DFT, 2 runs (93 to 98 atoms): 1 to 2 s each on one shared H100.", "rev-vdW-DF2 relaxation of a slab in our DFT code, 8 runs (93 to 98 atoms): 58 to 486 s each on 16 vCPUs (AMD EPYC, Intel Xeon).", "rev-vdW-DF2 single point on a slab in our DFT code, with a search for lower electronic states, 5 runs (93 to 98 atoms): 25 to 392 s each on 16 vCPUs (AMD EPYC, Intel Xeon).", "a search for a fragment's poses with the learned potential PET-MAD (89 atoms): 1,208 s on 16 vCPUs (AMD EPYC).", "a search for a fragment's poses among spectators with the learned potential PET-MAD (98 atoms): 966 s on 16 vCPUs (Intel Xeon).", "r²SCAN+rVV10 single point on a slab in our DFT code, with a search for lower electronic states, 3 runs (93 to 98 atoms): 112 to 141 s each on 16 vCPUs (AMD EPYC).", "optB88-vdW single point on a slab in our DFT code, with a search for lower electronic states, 3 runs (93 to 98 atoms): 29 to 103 s each on 16 vCPUs (AMD EPYC, Intel Xeon).", "RPBE single point on a slab in our DFT code, with a search for lower electronic states, 3 runs (93 to 98 atoms): 34 to 85 s each on 16 vCPUs (AMD EPYC, Intel Xeon).", "rev-vdW-DF2 force constants of an adsorbate by finite differences in our DFT code (98 atoms): 381 s on 16 vCPUs (AMD EPYC).", "rev-vdW-DF2 relaxation with a molecule's height held in our DFT code, with the learned potential PET-MAD choosing the steps, 2 runs (98 atoms): 144 to 186 s each on 16 vCPUs (AMD EPYC, Intel Xeon)."]}